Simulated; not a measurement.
{"formula": "Zn2P2Se6", "space_group": "R-3", "property": "phonon spectrum", "method": {"name": "harmonic phonons by finite displacements in r²SCAN+rVV10", "program": "The DFT code for the forces and phonopy 4.13 for the interpolation, with our own scripts for the force constants and sums", "known_error": "In our tests of r²SCAN on insulators without moments, the highest optical frequency at Γ, without any longitudinal shift, was typically 1.3% from the measured one (91 crystals) and the entropy at 298 K 1.2% (62), with nine in ten within about 6 and 4%, but one soft polar mode was 30% too low."}, "notes": ["The force constants are from frozen waves at 4 distinct wavevectors, on a superlattice that is at least 12 Å across.", "The LO–TO splitting is from Born charges and ε∞ found by perturbation theory with r²SCAN.", "The sums over the modes are given whether or not the crystal survives to each temperature, and leave out anharmonicity and thermal expansion.", "An instability between the calculated wavevectors could be missed, as could a weak one to a uniform strain.", "The Debye temperature is that of a Debye spectrum with the same mean frequency, and can lie far from the usual one, which rests on the sound waves.", "The dispersion's lines are in the reciprocal axes of the conventional cell, and run from Γ up to the wave that doubles the primitive cell. A point with * is interpolated, which is least sure for the lowest branches, and can make a real mode imaginary. At ζ = 0 the longitudinal modes have their shift for that direction.", "Wavevectors q are in the reciprocal axes of the conventional cell.", "The remaining notes are on the crystal's structure and ground state.", "The gap in r²SCAN+rVV10 is typically 20 to 30% too narrow, by our tests."], "caution": "Some of these results are doubtful; see the notes after them.", "values": {"has_imaginary_modes": false, "highest_frequency_cm-1": 484, "optical_frequencies_at_gamma_cm-1": [47, 63, 63, 90, 90, 105, 105, 105, 105, 112, 120, 129, 144, 144, 154, 154, 155, 167, 167, 197, 222, 311, 433, 433, 445, 445, 482], "frequencies_at_zone_boundary_cm-1": {"q = (0, 0, 3/2)": [22, 22, 42, 46, 55, 55, 95, 95, 104, 104, 108, 108, 115, 122, 127, 141, 141, 150, 154, 154, 167, 167, 201, 223, 313, 433, 433, 444, 444, 483], "q = (1/2, 0, 1/2)": [43, 50, 61, 69, 70, 77, 78, 90, 99, 105, 112, 116, 121, 132, 135, 141, 142, 145, 153, 158, 165, 165, 177, 220, 304, 446, 453, 457, 459, 484], "q = (0, 1/2, 1)": [46, 48, 61, 70, 74, 76, 80, 86, 99, 107, 111, 116, 124, 133, 135, 140, 141, 143, 150, 159, 165, 165, 176, 220, 303, 449, 454, 455, 455, 484]}, "dispersion_cm-1": {"(ζ, 0, 0)": {"ζ = 0": [0, 0, 0, 47, 63, 63, 90, 105, 105, 105, 105, 112, 120, 122, 129, 144, 144, 154, 155, 167, 167, 167, 197, 222, 311, 433, 445, 445, 450, 482], "ζ = 3/4*": [34, 42, 53, 64, 70, 73, 84, 90, 102, 104, 108, 116, 121, 126, 127, 139, 141, 149, 150, 158, 163, 166, 190, 222, 308, 442, 445, 449, 452, 483], "ζ = 3/2": [46, 48, 61, 70, 74, 76, 80, 86, 99, 107, 111, 116, 124, 133, 135, 140, 141, 143, 150, 159, 165, 165, 176, 220, 303, 449, 454, 455, 455, 484]}, "(ζ, ζ, 0)": {"ζ = 0": [0, 0, 0, 47, 63, 63, 90, 105, 105, 105, 105, 112, 120, 122, 129, 144, 144, 154, 155, 167, 167, 167, 197, 222, 311, 433, 445, 445, 450, 482], "ζ = 1/3*": [47, 52, 60, 66, 72, 75, 82, 84, 102, 110, 111, 113, 119, 128, 129, 142, 143, 146, 158, 159, 166, 167, 175, 217, 303, 451, 454, 456, 458, 484], "ζ = 1/2": [46, 48, 61, 70, 74, 76, 80, 86, 99, 107, 111, 116, 124, 133, 135, 140, 141, 143, 150, 159, 165, 165, 176, 220, 303, 449, 454, 455, 455, 484]}, "(0, 0, ζ)": {"ζ = 0": [0, 0, 0, 47, 63, 63, 90, 90, 105, 105, 105, 105, 116, 120, 129, 144, 144, 154, 154, 155, 167, 167, 202, 222, 314, 433, 433, 445, 445, 482], "ζ = 3/4*": [15, 15, 29, 46, 59, 59, 93, 93, 104, 104, 107, 107, 115, 121, 128, 142, 142, 153, 154, 154, 167, 167, 201, 223, 313, 433, 433, 444, 444, 482], "ζ = 3/2": [22, 22, 42, 46, 55, 55, 95, 95, 104, 104, 108, 108, 115, 122, 127, 141, 141, 150, 154, 154, 167, 167, 201, 223, 313, 433, 433, 444, 444, 483]}}, "density_of_states": {"bin_width_cm-1": 25, "percent_of_modes": [1, 6, 12, 10, 16, 16, 13, 3, 3, 0, 0, 0, 3, 0, 0, 0, 0, 6, 7, 3]}, "mean_frequency_cm-1": 180, "mean_frequency_by_element_cm-1": {"Zn": 99, "P": 378, "Se": 141}, "debye_temperature_of_the_mean_frequency_K": 345, "widest_gap_cm-1": 119, "branch_groups": [{"branches": 22, "range_cm-1": [0, 169], "kinetic_energy_percent": {"Se": 69, "Zn": 26}}, {"branches": 1, "range_cm-1": [175, 202], "kinetic_energy_percent": {"Se": 73, "Zn": 17}}, {"branches": 1, "range_cm-1": [217, 223], "kinetic_energy_percent": {"Se": 97}}, {"branches": 1, "range_cm-1": [303, 314], "kinetic_energy_percent": {"P": 56, "Se": 42}}, {"branches": 4, "range_cm-1": [433, 459], "kinetic_energy_percent": {"P": 83, "Se": 16}}, {"branches": 1, "range_cm-1": [482, 484], "kinetic_energy_percent": {"P": 96}}], "zero_point_energy_meV_per_atom": 33.4, "vibrational_free_energy_meV_per_atom": {"50 K": 33, "100 K": 28, "200 K": 6, "298 K": -26, "600 K": -167, "1000 K": -412}, "vibrational_entropy_J_per_K_mol_atoms": {"50 K": 5.2, "100 K": 14.0, "200 K": 27.0, "298 K": 35.8, "600 K": 52.4, "1000 K": 65.0}, "isochoric_heat_capacity_J_per_K_mol_atoms": {"50 K": 9.1, "100 K": 16.1, "200 K": 21.1, "298 K": 22.9, "600 K": 24.4, "1000 K": 24.7}, "isochoric_specific_heat_at_298_K_J_per_g_K": 0.343, "mean_on_site_force_constant_N_per_m": {"Zn": 46, "P": 295, "Se": 123}, "rms_displacement_along_one_axis_at_298_K_Å": {"Zn": 0.155, "P": 0.106, "Se": 0.119}, "rms_displacement_along_one_axis_at_0_K_Å": {"Zn": 0.057, "P": 0.047, "Se": 0.045}, "rms_displacement_by_axis_at_298_K_Å": {"Zn": {"c": 0.192, "perpendicular to c": 0.132}, "P": {"c": 0.137, "perpendicular to c": 0.086}, "Se": {"c": 0.146, "perpendicular to c": 0.103}}}, "structure": {"cell": {"a": 6.277, "c": 20.019}, "sites": [["Zn", "6c", 0, 0, 0.1675], ["P", "6c", 0, 0, 0.4445], ["Se", "18f", 0.0035, 0.3313, 0.917]], "relaxed_in": "r²SCAN+rVV10", "starting_structure": "a calculated one from the Open Quantum Materials Database"}, "ground_state": {"method": "r²SCAN+rVV10", "program": "dft", "energy_above_hull_meV_per_atom": 0, "magnetic_order": "none"}, "notes_on_the_results": {"notes": ["The optical frequencies at Γ are without the shift of the longitudinal modes, which takes none above the highest.", "The zone's boundary is listed only where a wave doubles the cell. The softest mode there has 67% of its kinetic energy on Se and 24% on Zn, and moves the atoms mostly perpendicular to c. Zn moves furthest.", "The displacements are rough, since they rest on long waves that slide layers, chains or molecules past one another.", "The remaining notes are on the crystal's structure and ground state.", "An estimate puts this formula's other structure higher. It rests on a stored DFT result in the DFT code's r²SCAN, shifted by a fit to the scale of the DFT code's r²SCAN+rVV10. Only the shift depends on a structure that a learned potential relaxed."]}, "run_times": {"this_property": ["r²SCAN+rVV10 single point (10 atoms, 128 k-points): 13 s on 4 vCPUs (AMD EPYC).", "r²SCAN+rVV10 single point, 47 runs: from 11 s (10 atoms, 128 k-points) to 32 s (20 atoms, 64 k-points) on 16 vCPUs (AMD EPYC), summing to 17 min.", "r²SCAN DFPT permittivity and Born charges with their ground state (10 atoms, 81 k-points, further k-points of its own for the field's response): 41 s on 16 vCPUs (AMD EPYC).", "phonopy, phonon spectrum and thermal properties from given force constants (10 atoms): 3 s on 4 vCPUs (AMD EPYC).", "phonopy, phonon density of states from given force constants (10 atoms): 3 s on 4 vCPUs (AMD EPYC).", "phonopy, phonon dispersion from given force constants (10 atoms): 2 s on 4 vCPUs (AMD EPYC).", "Together these used 4.7 vCPU-hours."]}}